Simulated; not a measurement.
{"formula": "SrCd2As2", "space_group": "P-3m1", "property": "effective masses", "method": {"name": "r²SCAN+rVV10 without spin–orbit coupling or phonons, as the bare bands' conductivity masses, averaged over each edge's carriers at 300 K", "program": "The DFT code and BoltzTraP2 26.3.1", "known_error": "In our tests against HSE06 with spin–orbit coupling, r²SCAN's mean masses were 8% off for the electrons of 12 semiconductors and 13% off for the holes of nine, which were mostly too light."}, "notes": ["A carrier's mass is the harmonic mean over directions.", "The distance to the next band is the least at one k-point, among the states within 0.1 eV of the edge.", "Spin–orbit coupling splits a degenerate valence top, and can make the holes' density-of-states mass lighter."], "caution": "The crystal's structure or ground state is in some doubt; see the notes after the results.", "structure": {"cell": {"a": 4.454, "c": 7.401}, "sites": [["Sr", "1a", 0, 0, 0], ["Cd", "2d", "1/3", "2/3", 0.3682], ["As", "2d", "1/3", "2/3", 0.7499]], "relaxed_in": "r²SCAN+rVV10", "starting_structure": "a calculated one from the Materials Project"}, "values": {"electron_mass_mₑ": 0.09, "electron_masses_by_direction_mₑ": {"in the ab plane": 0.071, "along c": 0.19}, "electron_density_of_states_mass_mₑ": 0.087, "effective_density_of_conduction_states_at_300_K_per_cm3": 6.4e+17, "conduction_bottom_at": "Γ", "distance_to_the_next_conduction_band_eV": 0.2, "hole_mass_mₑ": 0.36, "hole_masses_by_direction_mₑ": {"in the ab plane": 0.29, "along c": 0.63}, "hole_density_of_states_mass_mₑ": 0.69, "effective_density_of_valence_states_at_300_K_per_cm3": 1.4e+19, "valence_top_at": "Γ", "distance_to_the_next_valence_band_eV": 0.0}, "ground_state": {"method": "r²SCAN+rVV10", "program": "dft", "energy_above_hull_meV_per_atom": 0, "magnetic_order": "none"}, "notes_on_the_results": {"notes": ["Two bands meet at the valence top.", "The remaining notes are on the crystal's structure and ground state.", "At its size, the gap in r²SCAN+rVV10 is typically 20 to 40% too narrow, by our tests, and can be under half the real one."]}, "run_times": {"this_property": ["r²SCAN+rVV10 single point with band energies, 3 runs (5 atoms, 240 k-points): from 5 s (bands at 1 k-point) to 12 s (bands at 142 k-points) on 4 vCPUs (AMD EPYC), summing to 26 s.", "r²SCAN+rVV10 single point with band energies, 4 runs (5 atoms, 240 k-points): from 4 s (bands at 320 k-points) to 8 s (bands at 254 k-points) on 16 vCPUs (AMD EPYC), summing to 26 s.", "BoltzTraP2, band interpolation and Boltzmann transport (5 atoms, 5 bands, 646 irreducible k-points): 26 s on 4 vCPUs (AMD EPYC).", "Together these used 10 vCPU-minutes."]}}